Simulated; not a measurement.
{"formula": "NdB4", "space_group": "P4/mbm", "property": "relaxed structure and ground state", "method": {"name": "r²SCAN+rVV10", "program": "our DFT code", "in_general": "The crystal is relaxed with density functional theory in our DFT code, a plane-wave PAW code, using r²SCAN+rVV10, with spin. That is r²SCAN, a meta-GGA functional, with the nonlocal rVV10 term for dispersion forces. DFT starts from a learned potential's guess (PET-MAD or PET-OMat) where that lies near the starting structure, and from the starting structure too where the guess goes far. A few collinear magnetic orders are tried wherever a moment survives, and the relaxation keeps the starting symmetry unless such an order lowers it. All this is at 0 K, for perfectly ordered crystals, without zero-point energy, spin–orbit coupling or a Hubbard U.", "caveats": ["Holding 4f in the core leaves false steps in formation energy. Beyond La's own error against measurement, our sesquioxides in plain r²SCAN are bound too weakly by 0.4 eV for each Pr, 0.25 for Nd and 0.1 for Sm, and too strongly by up to 0.1 for Tb to Er and 0.2 for Tm.", "The steps are smaller in alloys. The energy above competing phases mostly cancels these steps. A frozen 4f shell overstates the lanthanides' contraction. In our r²SCAN tests against measured cells, insulators' volumes were typically 2% too large with Pr or Nd and 1 to 2% too small with Dy to Tm, against 0.5% too large with Y, La or Lu.", "Our PAW files hold the 4f electrons of Nd in the core, as those of a trivalent ion, so its 4f moments and levels are left out unless a method treats that shell by name."]}, "notes": ["Nd is calculated as trivalent, with its 4f electrons held in the core, so their moment and levels are left out. Its PAW file is pslibrary's, regenerated by Quantum ESPRESSO 7.5's atomic code with an added f projector that was set by agreement with VASP.", "Holding 4f in the core leaves false steps in formation energy. Beyond La's own error against measurement, our sesquioxides in plain r²SCAN are bound too weakly by 0.4 eV for each Pr, 0.25 for Nd and 0.1 for Sm, and too strongly by up to 0.1 for Tb to Er and 0.2 for Tm. Gd's and Lu's, with 4f in the valence, are 0.15 and 0.2 too weak on that scale. The steps are smaller in alloys. The energy above competing phases mostly cancels these steps. A frozen 4f shell overstates the lanthanides' contraction. In our r²SCAN tests against measured cells, insulators' volumes were typically 2% too large with Pr or Nd and 1 to 2% too small with Dy to Tm, against 0.5% too large with Y, La or Lu."], "values": {"volume_Å3_per_atom": 10.74, "density_g_per_cm3": 5.79, "formation_energy_eV_per_atom": -0.645, "band_gap_eV": 0.0, "magnetic_order_without_4f_moments": "none"}, "structure": {"cell": {"a": 7.229, "c": 4.113}, "sites": [["Nd", "4g", 0.1825, 0.6825, 0], ["B", "4e", 0, 0, 0.205], ["B", "4h", 0.4117, 0.9117, 0.5], ["B", "8j", 0.0389, 0.1739, 0.5]], "relaxed_in": "r²SCAN+rVV10", "starting_structure": "a measured one from the Crystallography Open Database", "before_relaxation": {"space_group": "P4/mbm", "cell": {"a": 7.178, "c": 4.1}, "sites": [["Nd", "4g", 0.1831, 0.6831, 0], ["B", "4e", 0, 0, 0.2053], ["B", "4h", 0.4114, 0.9114, 0.5], ["B", "8j", 0.0392, 0.1749, 0.5]]}}, "measured": ["Measured at an unlisted temperature: a = 7.178 Å and c = 4.100 Å (Journal of Alloys and Compounds 316, 4, 2001; COD 1511491). The relaxed volume is 1.8% larger. In the measured cell, the relaxed fractional coordinates put every atom within 0.01 Å of its measured place."], "notes_on_the_results": {"notes": ["Relaxed NdB₄: space group P4/mbm, 20 atoms in the primitive cell, 10.74 Å³ per atom, 5.79 g/cm³", "Neighbours: Nd has 18 B at 2.78 to 3.12 Å and 5 Nd (1 at 3.73 and 4 at 3.74 Å). B1 has 5 B (1 at 1.69 and 4 at 1.77 Å) and 4 Nd at 2.78 Å. B2 has 3 B (2 at 1.76 and 1 at 1.80 Å) and 6 Nd (4 at 2.92 and 2 at 3.12 Å). B3 has 5 B (1 at 1.76, 2 at 1.77 and 2 at 1.82 Å) and 4 Nd (2 at 2.80 and 2 at 2.88 Å).", "Formation energy: −0.645 eV per atom, from double hcp Nd (space group P6_3/mmc) and α-rhombohedral B (space group R-3m).", "Magnetism: no moments survive from a start with parallel spins. Nd's 4f moment is left out, since its 4f electrons are held in the core.", "Band gap (r²SCAN+rVV10): none, so it is a metal. Its electrons could fill whole bands, but these overlap the next by at least 0.75 eV. The density of states at the Fermi level, averaged over about 0.1 eV, is 0.09 per eV per atom."]}, "run_times": {"this_calculation": ["The learned potential PET-OMat, first guess at the structure, which DFT may not use (20 atoms): 8 s on 4 vCPUs (AMD EPYC).", "Our DFT code, r²SCAN+rVV10 single point, 2 runs (20 atoms): 6 s (160 k-points, light settings) and 10 s (48 k-points, spin-polarised) on 4 vCPUs (AMD EPYC).", "Our DFT code, r²SCAN+rVV10 single point, 2 runs (20 atoms): 4 s (160 k-points, spin-polarised, light settings) and 7 s (400 k-points) on 16 vCPUs (AMD EPYC).", "Our DFT code, r²SCAN+rVV10 relaxation (20 atoms, 180 k-points, 5 steps): 6 s on 16 vCPUs (AMD EPYC).", "Our DFT code, r²SCAN+rVV10 single point with band energies (20 atoms, 192 k-points, bands at 128 k-points): 8 s on 16 vCPUs (AMD EPYC).", "Together these used 8.3 vCPU-minutes."]}}